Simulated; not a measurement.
{"formula": "V2Ni2Rh", "space_group": "C2/m", "property": "Bader charges", "method": {"name": "r²SCAN, with Bader's analysis of the density", "program": "our DFT code", "known_error": "In our tests on over 100 crystals, our DFT code's and VASP's mean charges of an element differed by 0.01 e in the median, and by about 0.3 e at most, in perchlorates, where our DFT code's match a calculation with all the electrons."}, "notes": ["A Bader charge is not an oxidation state: in a salt it's usually smaller, and in an alloy it also counts how the atoms share the space.", "Our own script averages the atoms' charges, and gives any maximum of the density on a bond between two like atoms of a non-metal or metalloid to those atoms.", "Electrons between the atoms, as in an electride, count as an atom's unless the density has a maximum there.", "The remaining notes are on the crystal's structure and ground state.", "r²SCAN can give a metal moments that are too large, or that the real one lacks, and can choose the wrong order."], "structure": {"cell": {"a": 8.125, "b": 3.619, "c": 5.789, "beta": 134.15}, "sites": [["V", "4i", 0.4171, 0, 0.2115], ["Ni", "4i", 0.195, 0, 0.5962], ["Rh", "2a", 0, 0, 0]], "relaxed_in": "r²SCAN", "starting_structure": "a calculated one from the Alexandria database"}, "values": {"mean_charges_e": {"V": 1.0, "Ni": -0.51, "Rh": -0.99}, "mean_basin_volumes_Å3": {"V": 9.9, "Ni": 12.3, "Rh": 16.6}}, "ground_state": {"method": "r²SCAN", "program": "our DFT code", "energy_above_hull_meV_per_atom": 86, "magnetic_order": "antiferromagnetic"}, "run_times": {"this_property": ["Our DFT code, r²SCAN single point with Bader charges (10 atoms, 800 k-points, spin-polarised): 2.3 min on 16 vCPUs (Intel Xeon)."]}}